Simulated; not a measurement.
{"step": "HCO* → CH* + O*", "covered_by": "C*, 4 in the cell, or 4.0 a nm²", "face": "Rh(111)", "about": "Part of a network of reactions for the thermal atomic layer deposition of Rh on itself. The slab was cut from the crystal at rev-vdW-DF2's lattice (a = 3.811 Å), and is 6.6 Å thick, with its lowest 50% of atoms held. In rev-vdW-DF2's tests of this slab with Cl, CO and an adatom, a finer k-mesh than the energies' moved an energy of adsorption by up to 0.01 eV (0.6%), a wider cell (where the site was the same) by 0.04 eV (2.1%), and more held layers by 0.06 eV (3.0%), where the percentages are of those energies' mean size. The clean slab has no moment in rev-vdW-DF2, but r²SCAN+rVV10 has a magnetic state that is 3 meV an atom lower, which isn't used.", "method": "Plane-wave PAW DFT in our DFT code. rev-vdW-DF2 made the structures and vibrations, from starts that learned potentials proposed, and r²SCAN+rVV10, optB88-vdW and RPBE are single points on those structures. optB88-vdW is close kin to rev-vdW-DF2, so their agreement shows little. RPBE has no dispersion, so it binds large fragments too weakly, to the slab and to each other. A star marks what is adsorbed. Energies are electronic, with no zero-point energy unless they say so. PET-MAD ran with D3 dispersion. The slab is Rh64, with its lowest 32 atoms held, in a cell of 1.01 nm² by 22.5 Å, with a dipole correction. Its k-mesh is 2×2 shifted for structures and 3×3 shifted for energies, which are extrapolated from a Gaussian smearing of 0.2 eV. Each energy had a search for lower electronic states. rev-vdW-DF2's also tested for a magnet, and the other methods have spin only where it found one. In a bond or a structure the slab's atoms are marked (s) and the layer's (l), and z is from the slab's highest atom under the layer alone. Atoms count as bonded within 1.22 times the sum of their covalent radii plus 0.1 Å, and hollows of different stacking aren't told apart. Wavenumbers are with the slab held still, so by the reduced mass the stretch of a bond to one of its atoms is too low, by up to about half where that atom is much the lighter. The layer is held still too, so the stretch of a heavy atom's bond to one of its light atoms can be several times too low. The layer's copies are spectators, and whatever the equation names is added to them. Every structure has that same count, which stay whole on the slab but are arranged anew, and its energy is taken against the layer alone, as its own search arranged it, which needn't be the lowest way. What is added can squeeze the spectators into the rest of a small cell, which can cost more than on a wide face at this coverage. Only a metal atom that is added, bare or in a complex, may bond to spectators, and not if one of its ligands is their like. Any other bond to one counts as another species, and so as another step. Whether such a layer would form, or last at a process's temperature, isn't tested here. Each reactant and product is at its lowest found, in a cell of its own with the whole layer.", "the_layer_alone_in_rev-vdW-DF2": {"copies_by_their_bonds": {"C to 3 Rh": 4}}, "search": "The learned potential PET-MAD began 18 scans and 40 guesses with the bonds half made, tried tops in 64 further arrangements of the spectators, and refined the lowest. DFT tried 3 of its lowest paths, and a lower one may exist. Moves between sites, of the spectators too, are taken to be faster than the step.", "known_errors": ["Against 15 barriers of small molecules on Ru, Rh, Ir and NiAl, derived from measurements (three are those of functionals that match molecular beams, one of them RPBE), the mean absolute error was 0.41 eV (46% of the mean size) in rev-vdW-DF2, 0.50 (55%) in r²SCAN+rVV10, 0.35 (39%) in optB88-vdW and 0.16 (18%) in RPBE. On average rev-vdW-DF2 put the 7 from the gas 0.56 eV (77%) too low, the 5 splittings on the surface 0.29 eV (31%) too low and the 3 recombinations 0.28 eV (22%) too high. In rev-vdW-DF2, 29 differences between them of over 0.2 eV (0.87 on average) were 58% off, and 86% had the right sign. So rev-vdW-DF2 missed our pass mark (0.2 eV and 25%, with differences under 50% off and 85% right in sign). RPBE met it. Trends between faces are barely tested. No measured case had a halogen, a precursor or a large ligand, or was on Mo or a silicide.", "That check is of clean faces. Among spectators only two values were checked, water's binding among O on Ru and CO's barrier to burning among O on Rh (with 0.44 of a layer, against the measured 0.5), and the mean absolute error was 0.18 eV (20% of the mean size) in rev-vdW-DF2, 0.33 (37%) in r²SCAN+rVV10, 0.18 (21%) in optB88-vdW and 0.27 (30%) in RPBE. These are too few for a pass.", "A lower arrangement may exist. A fragment that is no step's reactant has seldom had such a start.", "Of 161 random states and tops on covered faces, a search twice as long from another seed found one lower by over 0.1 eV for 29 (18%), by 1.12 eV at most, and only a higher one for 25. It found one for 1 of the 2 that had none.", "In 14 random cases with no spin in the narrower cells, VASP's r²SCAN+rVV10 gave the saddles' heights over their two ends within 0.008 eV of this program's on average (1.0% of their mean size), and 0.04 eV at worst."], "outcome": "The top is a saddle that was converged on DFT's forces, with a negative curvature along its mode. DFT relaxations from its two sides gave the structures before and after it. Those could stop at 0.05 eV/Å, so either may be a shelf and no true minimum.", "top_above_the_reactants_eV": {"covered": {"rev-vdW-DF2": 1.55, "r²SCAN+rVV10": 1.61, "optB88-vdW": 1.57, "RPBE": 1.59, "range": "0.06 eV, 4% of their mean size (0.06 eV without RPBE)"}, "clean": {"rev-vdW-DF2": 1.28, "r²SCAN+rVV10": 1.32, "optB88-vdW": 1.32, "RPBE": 1.38}}, "top_above_the_products_eV": {"covered": {"rev-vdW-DF2": 1.55, "r²SCAN+rVV10": 1.68, "optB88-vdW": 1.54, "RPBE": 1.53, "range": "0.15 eV, 10% of their mean size (0.14 eV without RPBE)"}, "clean": {"rev-vdW-DF2": 1.68, "r²SCAN+rVV10": 1.84, "optB88-vdW": 1.69, "RPBE": 1.66}}, "reaction_energy_eV": {"covered": {"rev-vdW-DF2": 0.0, "r²SCAN+rVV10": -0.07, "optB88-vdW": 0.04, "RPBE": 0.07, "range": "0.14 eV, of values near zero (0.11 eV without RPBE)", "signs": "differ"}, "clean": {"rev-vdW-DF2": -0.4, "r²SCAN+rVV10": -0.52, "optB88-vdW": -0.36, "RPBE": -0.28}}, "rise_of_the_top_from_the_clean_face_eV": {"rev-vdW-DF2": 0.48, "r²SCAN+rVV10": 0.53, "optB88-vdW": 0.46, "RPBE": 0.44, "range": "0.09 eV, 19% of their mean size (0.07 eV without RPBE)", "signs": "agree"}, "rates": {"about": "By transition-state theory, at kT/h over the highest in free energy of the top and the two sides, with no tunnelling, diffusion or count of equivalent paths. Where two fragments meet, a constant is per site, and is to be multiplied by both coverages. The adsorbate's atoms vibrate harmonically on a rigid slab, with imaginary modes and those under 50 cm⁻¹ raised to that, which understates the entropy of what is loosely bound. They leave out the layer's own vibrations and the entropy of its arrangements.", "°C": [200, 300, 400], "forward": {"rev-vdW-DF2_zero_point_change_to_the_top_eV": -0.06, "rev-vdW-DF2_prefactor_over_the_top_at_300_°C_per_s": "4.8e+12", "log10_rate_constant_per_s": {"rev-vdW-DF2": [-3.2, -0.4, 1.6], "r²SCAN+rVV10": [-3.9, -1.0, 1.1], "optB88-vdW": [-3.5, -0.6, 1.4], "RPBE": [-3.7, -0.8, 1.2], "range": [0.7, 0.6, 0.5], "range_without_RPBE": [0.7, 0.6, 0.5]}}, "backward": {"rev-vdW-DF2_zero_point_change_to_the_top_eV": -0.03, "rev-vdW-DF2_prefactor_over_the_top_at_300_°C_per_s": "1.1e+13", "log10_rate_constant_per_s": {"rev-vdW-DF2": [-3.2, -0.4, 1.7], "r²SCAN+rVV10": [-4.6, -1.5, 0.7], "optB88-vdW": [-3.1, -0.2, 1.8], "RPBE": [-3.0, -0.1, 1.8], "range": [1.6, 1.4, 1.1], "range_without_RPBE": [1.5, 1.3, 1.1]}}}, "in_rev-vdW-DF2": {"apart": {"HCO*": "C to 3 Rh; O to 1 Rh", "CH*": "C to 3 Rh", "O*": "O to 3 Rh"}, "along_the_path": {"before": {"eV_against_the_top_on_the_structures_mesh": -1.42, "parting_C1–O3_Å": 1.28, "bonded": "C to 3 Rh; O to 1 Rh"}, "top": {"eV_against_the_top_on_the_structures_mesh": 0.0, "parting_C1–O3_Å": 1.86, "bonded": "C to 3 Rh; O to 2 Rh"}, "after": {"eV_against_the_top_on_the_structures_mesh": -0.89, "parting_C1–O3_Å": 2.7, "bonded": "C to 3 Rh; O to 3 Rh"}}, "at_the_top": {"bonds_to_the_slab_Å": {"C1–Rh(s)": [1.93, 2.03, 2.14], "O3–Rh(s)": [1.97, 2.05]}, "own_bonds_Å": {"C1–H2": 1.1}, "bader_charge_e": -0.71, "bader_charges_e": {"C1": -0.18, "H2": 0.13, "O3": -0.67}, "work_function_eV": {"the_layer_alone": 5.79, "with_it": 5.7}, "wavenumbers_cm-1": "505i 217 309 413 491 591 732 922 3037", "to_the_nearest_spectators_Å": ["O3–C(l) 3.32", "C1–C(l) 3.42", "C1–C(l) 4.43"], "structure_Å": "C1 0.00 0.00 1.33; H2 0.17 -0.05 2.42; O3 -1.84 0.20 1.54; Rh(s) 1.50 -1.00 0.18; Rh(s) 0.26 1.33 -0.04; Rh(s) -1.19 -1.06 0.07; Rh(s) -2.42 1.31 0.03; C(l) -5.09 -0.18 1.02; C(l) 2.83 -1.91 1.15; C(l) 0.22 4.41 1.00"}}, "doubts": ["Some of these results are doubtful; see the notes after them."], "notes_on_the_results": {"doubts": ["In rev-vdW-DF2 1 of 3 starts of HCO* on the clean face didn't stay as they were. The lowest of those became CO* + H*, 1.05 eV below the given state, which may be short-lived."]}, "run_times": ["a search for a fragment's layers with the learned potential PET-MAD (78 atoms): 1,250 s on 16 vCPUs (AMD EPYC).", "anneals by molecular dynamics, and relaxations with a learned potential, and not DFT (68 atoms): 136 s on one shared H100.", "relaxations with a learned potential, and not DFT (68 atoms): 1 s on one shared H100.", "rev-vdW-DF2 relaxation of a slab in our DFT code, 5 runs (68 atoms): 26 to 57 s each on 16 vCPUs (AMD EPYC).", "rev-vdW-DF2 single point on a slab in our DFT code, with a search for lower electronic states, 3 runs (68 to 71 atoms): 28 to 335 s each on 16 vCPUs (AMD EPYC).", "a search for a fragment's poses with the learned potential PET-MAD (67 atoms): 134 s on 16 vCPUs (AMD EPYC).", "a search for a step's saddles with the learned potential PET-MAD, 2 runs (67 to 71 atoms): 258 to 668 s each on 16 vCPUs (AMD EPYC).", "a search for a fragment's poses among spectators with the learned potential PET-MAD (71 atoms): 238 s on 16 vCPUs (AMD EPYC).", "rev-vdW-DF2 search for a saddle and its ends in our DFT code, with the learned potential PET-MAD choosing the steps (71 atoms): 882 s on 16 vCPUs (AMD EPYC).", "r²SCAN+rVV10 single point on a slab in our DFT code, with a search for lower electronic states, 2 runs (68 to 71 atoms): 116 to 232 s each on 16 vCPUs (AMD EPYC).", "optB88-vdW single point on a slab in our DFT code, with a search for lower electronic states, 2 runs (68 to 71 atoms): 49 to 80 s each on 16 vCPUs (AMD EPYC).", "RPBE single point on a slab in our DFT code, with a search for lower electronic states, 2 runs (68 to 71 atoms): 29 to 58 s each on 16 vCPUs (AMD EPYC).", "rev-vdW-DF2 force constants of an adsorbate by finite differences in our DFT code (71 atoms): 360 s on 16 vCPUs (AMD EPYC)."]}